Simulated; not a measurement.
{"formula": "CaZnAl3", "space_group": "I4mm", "property": "Bader charges", "method": {"name": "r²SCAN, with Bader's analysis of the density", "program": "our DFT code", "known_error": "In our tests on over 100 crystals, our DFT code's and VASP's mean charges of an element differed by 0.01 e in the median, and by about 0.3 e at most, in perchlorates, where our DFT code's match a calculation with all the electrons."}, "notes": ["Sites are numbered by element in the order of the structure's list, and are given only where an element's atoms differ by 0.05 e or more.", "A Bader charge is not an oxidation state: in a salt it's usually smaller, and in an alloy it also counts how the atoms share the space.", "Our own script averages the atoms' charges, and gives any maximum of the density on a bond between two like atoms of a non-metal or metalloid to those atoms.", "Electrons between the atoms, as in an electride, count as an atom's unless the density has a maximum there."], "structure": {"cell": {"a": 4.162, "c": 11.383}, "sites": [["Ca", "2a", 0, 0, 0], ["Zn", "2a", 0, 0, 0.3927], ["Al", "2a", 0, 0, 0.611], ["Al", "4b", 0, 0.5, 0.2573]], "relaxed_in": "r²SCAN", "starting_structure": "a calculated one from the Open Quantum Materials Database"}, "values": {"mean_charges_e": {"Ca": 1.37, "Zn": -1.8, "Al": 0.14}, "charges_of_unlike_sites_e": {"Al1": -0.33, "Al2": 0.38}, "mean_basin_volumes_Å3": {"Ca": 14.5, "Zn": 27.6, "Al": 18.8}}, "ground_state": {"method": "r²SCAN", "program": "our DFT code", "energy_above_hull_meV_per_atom": 0, "magnetic_order": "none"}, "run_times": {"this_property": ["Our DFT code, r²SCAN single point with Bader charges (5 atoms, 864 k-points): 16 s on 4 vCPUs (AMD EPYC)."]}}